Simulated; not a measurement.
{"formula": "Sr2MgPt3Sn4", "space_group": "P-4m2", "property": "orbital make-up of the electronic states", "method": {"name": "r²SCAN, with Löwdin's projections of the states", "program": "our DFT code", "known_error": "In our tests on 61 crystals, our DFT code and VASP agreed within 0.05 eV on a centre and 1 point on a share nine times in ten, but another choice of orbitals often changes a share by 10 to 60% of itself, and typically moves a centre by 0.1 eV, or by 0.3 for an early metal's d and 0.7 for a metal's p."}, "notes": ["Our DFT code projects the states on free atoms' orbitals, made orthogonal by Löwdin's method, and our own script averages over energy, so counts and shares are approximate.", "A shell's centre is the mean energy of the middle 80% of its filled states, over all its element's atoms, and its marks are the means around their 10% and 90% points. Its count includes its share of the bonds, so a formally empty shell has one too.", "Energies are from the Fermi level, and states are counted down to −12 eV, or −17 for Sn 5s and Sn 5p. A shell may have gaps between its marks, so its centre is a mean and needn't be a level. Weight in a distant band can pull a mark far out, and the centre too.", "Densities of states are of both spins, and are converged to about 5%, except beside narrow peaks and in dips. Those at the Fermi level are averaged over about 0.1 eV, so beside a steep edge they take in its tail.", "The rest of the states lies in shells that aren't named, such as most elements' outer s, or in no orbital, as between the atoms. Most metals' empty p shells aren't projected on, so their neighbours' counts and shares take in part of that weight.", "The empty d shell of Sr is projected on for the shares, and not for the counts.", "The d shell of Sr is wide enough to take in part of the neighbours' states, so its weight at the Fermi level can be too high.", "These states are calculated without spin–orbit coupling, which would split Pt 5d and Sn 5p."], "values": {"filled_shells": {"Pt 5d": {"electrons_per_atom": 9.2, "centre_eV": -3.34, "lower_mark_eV": -4.8, "upper_mark_eV": -1.7}, "Sn 5s": {"electrons_per_atom": 1.5, "centre_eV": -7.63, "lower_mark_eV": -9.7, "upper_mark_eV": -2.4}, "Sn 5p": {"electrons_per_atom": 3.2, "centre_eV": -2.87, "lower_mark_eV": -5.9, "upper_mark_eV": -0.4}}, "states_at_the_fermi_level_per_eV_per_atom": 0.44, "mean_states_per_eV_per_atom_in_ranges_from_the_fermi_level": {"−1.5 to 0 eV": 0.53, "−0.3 to 0 eV": 0.46, "0 to 0.3 eV": 0.4, "0 to 1.5 eV": 0.32}, "shares_at_the_fermi_level_percent": {"Sn 5p": 47, "Pt 5d": 20, "Sr 4d": 19, "Sn 5s": 4, "the rest": 9}, "states_at_the_fermi_level_per_eV_per_atom_of_its_element": {"Sr 4d": 0.41, "Pt 5d": 0.3, "Sn 5s": 0.046, "Sn 5p": 0.52}}, "structure": {"cell": {"a": 4.586, "c": 11.31}, "sites": [["Sr", "2g", 0, 0.5, 0.2525], ["Mg", "1a", 0, 0, 0], ["Pt", "1b", 0.5, 0.5, 0], ["Pt", "2g", 0, 0.5, 0.6241], ["Sn", "1c", 0.5, 0.5, 0.5], ["Sn", "1d", 0, 0, 0.5], ["Sn", "2g", 0, 0.5, 0.8597]], "relaxed_in": "r²SCAN", "starting_structure": "a calculated one from the Alexandria database"}, "ground_state": {"method": "r²SCAN", "program": "our DFT code", "energy_above_hull_meV_per_atom": 56, "magnetic_order": "none"}, "notes_on_the_results": {"notes": ["Within 1.5 eV of the Fermi level the density of states, per eV and atom and averaged over about 0.1 eV, is highest (0.59) at −0.55 eV. Within 1.5 eV of the Fermi level it is lowest (0.25) at the upper end of that range."]}, "run_times": {"this_property": ["Our DFT code, r²SCAN single point with density of states, 2 runs (10 atoms, 256 k-points, 1,176-point k-mesh for the density of states): 35 to 43 s each on 16 vCPUs (AMD EPYC).", "Of these, the runs added for the analysis of the shells (methods run: r²SCAN) used 11 vCPU-minutes.", "Of these, the runs added for the analysis of the Fermi level (methods run: r²SCAN) used 9.3 vCPU-minutes.", "A calculation may also rest on runs that weren't added for it."]}}